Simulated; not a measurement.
{"material": "amorphous La₂O₃", "defect": "Sc in place of La", "method": "These results are calculated by density functional theory, in the hybrid HSE06 unless a key names another functional. The film is modelled by 6 periodic cells, with no surface, which were chosen from 9 for a low energy and a wide gap. First the learned potential PET-MAD-S 1.6 quenched them from the melt at about 400 K/ps, with springs to keep hot anions from pairing. r²SCAN then aged each by keeping whichever of over 100 local disturbances lowered it, and r²SCAN+rVV10 relaxed it to zero stress. Plain r²SCAN then relaxed its atoms once more. Each site is a random La atom of a cell. The film only relaxes about the defect, and isn't melted or annealed with it, so an impurity that was there during growth may be bonded otherwise. Our plane-wave PAW DFT code relaxed each charge at fixed volume and spin, first in r²SCAN (500 eV) from distorted starts and from the neighbouring charges' structures, and then in HSE06 (450 eV) from the best of those, at Γ. Spin–orbit coupling and zero-point motion are left out. Charged cells have Kumagai and Oba's correction, and vertical levels that of Gake et al., both in our own code, with the film's dielectric constants from perturbation theory in r²SCAN, at Γ in one to three of its cells.", "known_error": "In our tests, mostly on vacancies, H and main-group guests in oxides and nitrides, a site's thermodynamic level in HSE06 moved by 0.05 eV in VASP at the same structures (root mean square), by 0.2 in a cell four times as large, and by 0.2 with 60% more starts, which moved a mean of six sites by 0.1. Most hardly moved, and a few by 1 eV or more. Those starts moved HSE06's vertical levels by 0.4 eV, and formation energies in both HSE06 and r²SCAN by 0.2, apart from two sites in Si₃N₄. Where we compared them, HSE06's gaps of such cells lay from about 1.5 eV under measured ones (SiO₂ and AlN) to about 1 over (Nb₂O₅), so whether a level near an edge is in a real film's gap isn't settled.", "check_against_measurements": "In HSE06, eleven vertical levels in amorphous oxides were 0.9 eV from measured absorption, photoemission and detrapping energies (root mean square), which misses our bar of 0.6, though an absorption also has the attraction that these leave out. The error in a change was 1.2 eV, against 2.1 for predicting none. HSE06's thermodynamic levels in two silicate glasses failed against redox potentials in melts: under 80% of pairs were in order, and changes were worse than predicting none. A melt compensates each charge and these cells don't, and the errors follow the defect's charge, by about 1 eV for each unit.", "definitions": "A level is the Fermi level at which two relaxed charges are equal in energy, whatever barrier lies between them. A vertical level keeps the atoms of its first charge, and has no attraction between electron and hole. Each method's edges are its own highest filled and lowest empty levels of the same cell with nothing added. They can be tail states, and they and the film's own traps can lie on the miscoordinated atoms that a fast quench leaves. U is the level at which a charge gains an electron less that at which it loses one. It is given only at sites where every carrier is on or beside the defect, and the spin on the Sc changes in both steps with no bond between anions made or broken, so its mean needn't be the difference of the mean levels. A carrier counts as spread if under about half of it lies in a sphere of 15 atoms' volume. So small a cell can't hold a shallow, hydrogen-like state. A state with no unpaired electron is spin-restricted. Each method has its own state of each charge, which is the lowest that it found, except that one with a spread carrier has to be 0.7 eV lower to count, and one with a carrier trapped elsewhere 0.5 eV. Charges that weren't tried can be lower, as the film itself can trap further carriers. A bond is any contact within 0.45 Å of the covalent radii's sum that no third atom bridges at over 80°. Formation energies have the Fermi level at the method's own valence edge, and exchange atoms with hcp Sc and double hcp La. They leave out what the glass itself gained, where undoing the defect shows a gain. If the Sc held all the change, its formal valence would be the charge plus 3. An atom's spin or share is that in its Voronoi cell.", "charges_tried": ["+1", "0", "−1"], "site": "5 of 6", "place_angstrom": [1.34, 4.95, 6.2], "bonds_of_the_La_that_was_there_in_r2scan": "O at 2.26, O at 2.41, O at 2.41, O at 2.53, O at 2.54, O at 2.87 Å", "the_host_cells_atoms_by_number_of_bonds_in_r2scan": {"La": {"5": 8, "6": 17, "7": 15, "8": 2}, "O": {"3": 3, "4": 47, "5": 12, "6": 1}}, "structure_before_relaxing_made_from_the_r2scan_host": {"lattice_angstrom": [[12.421, 0.421, 0.186], [0.425, 12.312, 0.241], [0.185, 0.238, 12.143]], "positions_angstrom": {"La1": [4.16, 7.69, 5.84], "La2": [9.65, 11.9, 9.86], "La3": [10.95, 7.91, 4.19], "La4": [7.41, 8.99, 4.88], "La5": [1.46, 9.87, 4.12], "La6": [0.98, 8.54, 7.6], "La7": [1.62, 6.64, 2.17], "La8": [3.49, 9.17, 10.96], "La9": [10.35, 8.55, 9.67], "La10": [2.48, 11.75, 0.96], "La11": [3.89, 10.97, 7.68], "La12": [0.43, 1.17, 6.45], "La13": [2.88, 1.97, 9.9], "La14": [11.09, 0.85, 3.43], "La15": [5.96, 11.67, 10.76], "La16": [8.38, 11.49, 2.75], "La17": [4.83, 6.02, 12.04], "La18": [8.47, 5.75, 6.68], "La19": [6.52, 2.39, 9.13], "La20": [6.88, 8.6, 8.55], "La21": [10.77, 6.17, 0.32], "La22": [4.8, 8.68, 2.32], "La23": [4.47, 5.54, 8.35], "La24": [11.04, 4.44, 4.1], "La25": [4.81, 12.5, 3.65], "La26": [11.62, 10.38, 1.04], "La27": [1.58, 5.58, 10.2], "La28": [1.01, 11.6, 9.94], "La29": [7.2, 2.44, 3.92], "La30": [7.65, 8.65, 12.23], "La31": [7.83, 6.08, 2.73], "La32": [10.48, 10.85, 6.29], "La33": [9.29, 2.31, 6.63], "La34": [1.57, 3.12, 1.08], "La35": [8.09, 5.39, 10.48], "La36": [11.13, 4.41, 8.86], "La37": [4.08, 2.4, 6.28], "La38": [5.24, 2.47, 0.69], "La39": [7.07, 12.0, 6.69], "La40": [11.02, 2.14, 12.18], "La41": [4.62, 4.96, 3.65], "O42": [3.0, 7.71, 3.79], "O43": [6.21, 4.19, 10.94], "O44": [0.93, 1.55, 11.61], "O45": [8.65, 6.51, 12.48], "O46": [6.22, 6.57, 7.38], "O47": [10.91, 5.13, 6.61], "O48": [0.17, 11.58, 5.33], "O49": [8.94, 6.93, 8.77], "O50": [10.26, 6.12, 2.58], "O51": [5.58, 9.43, 6.55], "O52": [8.47, 3.92, 8.38], "O53": [4.4, 3.28, 8.46], "O54": [2.92, 3.92, 11.28], "O55": [3.86, 4.99, 5.91], "O56": [12.84, 6.0, 4.26], "O57": [6.54, 7.21, 10.6], "O58": [2.16, 9.82, 9.03], "O59": [6.74, 2.1, 6.32], "O60": [6.37, 0.97, 2.03], "O61": [1.81, 2.81, 5.64], "O62": [5.86, 7.16, 4.21], "O63": [1.36, 10.24, 11.85], "O64": [5.23, 9.75, 0.22], "O65": [5.13, 9.86, 9.39], "O66": [8.86, 0.67, 4.42], "O67": [4.46, 12.48, 5.9], "O68": [12.52, 8.84, 2.68], "O69": [11.47, 10.37, 8.65], "O70": [3.43, 11.86, 10.85], "O71": [0.65, 5.27, 0.39], "O72": [5.96, 6.87, 1.39], "O73": [3.56, 6.82, 10.21], "O74": [2.58, 9.47, 6.21], "O75": [9.76, 10.01, 4.17], "O76": [1.96, 0.55, 8.1], "O77": [4.83, 2.62, 4.08], "O78": [1.05, 4.01, 8.54], "O79": [11.15, 2.11, 8.19], "O80": [6.52, 4.14, 2.39], "O81": [6.75, 11.35, 4.43], "O82": [8.04, 13.15, 10.68], "O83": [10.39, 4.28, 11.19], "O84": [0.61, 11.32, 2.32], "O85": [4.95, 1.61, 10.93], "O86": [12.11, 9.07, 5.85], "O87": [11.63, 2.87, 2.13], "O88": [8.2, 9.97, 10.22], "O89": [8.64, 4.17, 4.69], "O90": [7.45, 9.22, 2.36], "O91": [10.29, 12.47, 1.75], "O92": [10.29, 8.6, -0.15], "O93": [3.28, 4.7, 1.86], "O94": [2.38, 6.64, 7.57], "O95": [11.16, 2.42, 5.19], "O96": [3.21, 1.4, 1.52], "O97": [11.44, 12.35, 11.29], "O98": [5.79, 12.6, 8.54], "O99": [9.22, 12.53, 7.67], "O100": [3.27, 7.61, 0.82], "O101": [3.46, 10.71, 2.91], "O102": [8.82, 7.14, 4.86], "O103": [11.84, 6.82, 9.96], "O104": [8.43, 9.8, 6.94], "Sc105": [1.34, 4.95, 6.2]}}, "gap_in_hse06_ev": 4.7, "gap_in_r2scan_ev": 3.69, "levels": [{"charges": "+1/0", "above_valence_edge_in_hse06_ev": 0.48, "below_conduction_edge_in_hse06_ev": 4.22, "above_valence_edge_in_r2scan_ev": -0.12, "notes_on_hse06": ["Here the spin changes on the atoms beside the Sc, and hardly on the Sc itself."]}, {"charges": "0/−1", "above_valence_edge_in_hse06_ev": 4.27, "below_conduction_edge_in_hse06_ev": 0.42, "above_valence_edge_in_r2scan_ev": 3.49}], "vertical_levels": [{"from_charge": "+1", "to_charge": "0", "above_valence_edge_in_hse06_ev": 2.25, "below_conduction_edge_in_hse06_ev": 2.45}, {"from_charge": "−1", "to_charge": "0", "above_valence_edge_in_hse06_ev": 2.89, "below_conduction_edge_in_hse06_ev": 1.81}], "states_in_hse06": [{"charge": "+1", "unpaired_electrons": 1, "carriers": "on or beside the defect", "lowest_of_the_charges_tried_at_fermi_levels": "below 0.48 eV", "formation_energy_in_r2scan_ev": 0.25, "correction_included_in_hse06_ev": -0.05, "bonds_of_the_added_Sc": "O at 1.97, O at 2.04, O at 2.06, O at 2.16, O at 2.18 Å", "atoms_with_most_spin": [{"atom": "O78", "spin": 0.74, "from_the_added_atom_angstrom": 2.2, "bonds": "Sc at 2.18, La at 2.57, La at 2.58 Å"}, {"atom": "O94", "spin": 0.24, "from_the_added_atom_angstrom": 2.2, "bonds": "Sc at 2.16, La at 2.36, La at 2.48, La at 2.80, La at 3.11 Å"}], "other_minima": [{"uncorrected_energy_over_this_in_hse06_ev": -0.4, "unpaired_electrons": 1, "carriers": "some trapped elsewhere in the film"}, {"uncorrected_energy_over_this_in_hse06_ev": 0.23, "unpaired_electrons": 1}], "unpaired_electrons_tried_in_either_method": [1], "starts": {"HSE06": 4, "r²SCAN": 13}, "largest_force_ev_per_angstrom": 0.011, "relaxed_positions_of_atoms_that_moved_over_0.15_angstrom": {"La18": [8.29, 5.74, 6.64], "La23": [4.31, 5.5, 8.31], "La24": [11.13, 4.56, 4.29], "La27": [1.56, 5.7, 10.35], "La36": [11.08, 4.67, 8.75], "La39": [7.18, 12.04, 6.79], "O46": [6.07, 6.56, 7.44], "O47": [10.57, 5.12, 6.56], "O54": [2.65, 3.86, 11.1], "O56": [13.13, 5.9, 4.54], "O61": [1.83, 2.96, 5.79], "O67": [3.97, 12.54, 5.81], "O78": [1.19, 4.52, 8.1], "O79": [11.31, 2.45, 8.1], "O81": [6.75, 11.51, 4.57], "O82": [7.97, 13.07, 10.53], "O90": [7.36, 9.37, 2.39], "O93": [3.37, 4.62, 1.73], "O94": [2.21, 6.5, 7.41], "O98": [5.65, 12.64, 8.45], "O99": [9.38, 12.59, 7.68], "Sc105": [1.74, 4.91, 6.03]}}, {"charge": "0", "unpaired_electrons": 0, "lowest_of_the_charges_tried_at_fermi_levels": "above 0.48 eV and below 4.27 eV", "formation_energy_in_r2scan_ev": 0.12, "bonds_of_the_added_Sc": "O at 1.94, O at 2.01, O at 2.03, O at 2.04 Å", "other_minima": [{"uncorrected_energy_over_this_in_hse06_ev": 0.12, "unpaired_electrons": 0}], "unpaired_electrons_tried_in_either_method": [0], "starts": {"HSE06": 2, "r²SCAN": 11}, "largest_force_ev_per_angstrom": 0.037, "relaxed_positions_of_atoms_that_moved_over_0.15_angstrom": {"La13": [2.74, 2.04, 9.93], "La15": [5.85, 11.67, 10.66], "La23": [4.28, 5.56, 8.22], "La24": [11.1, 4.51, 4.3], "La27": [1.59, 5.55, 10.42], "La36": [11.29, 4.4, 8.88], "La39": [7.2, 12.01, 6.77], "La41": [4.73, 4.98, 3.55], "O47": [10.65, 5.01, 6.65], "O54": [3.05, 3.93, 11.46], "O55": [3.81, 5.09, 5.73], "O56": [13.06, 5.95, 4.44], "O61": [1.77, 3.12, 5.99], "O67": [3.71, 12.63, 5.76], "O76": [1.82, 0.48, 8.18], "O78": [1.08, 3.74, 9.22], "O79": [11.24, 2.18, 8.09], "O81": [6.73, 11.51, 4.55], "O82": [7.89, 13.02, 10.46], "O90": [7.38, 9.36, 2.35], "O94": [2.09, 6.34, 7.39], "O98": [5.59, 12.63, 8.34], "Sc105": [1.79, 5.05, 5.84]}}, {"charge": "−1", "unpaired_electrons": 1, "carriers": "on or beside the defect", "lowest_of_the_charges_tried_at_fermi_levels": "above 4.27 eV", "formation_energy_in_r2scan_ev": 3.62, "correction_included_in_hse06_ev": 0.17, "bonds_of_the_added_Sc": "O at 1.94, O at 2.05, O at 2.09, O at 2.13 Å", "atoms_with_most_spin": [{"atom": "Sc105", "spin": 0.34}, {"atom": "La41", "spin": 0.15, "from_the_added_atom_angstrom": 3.5, "bonds": "O at 2.22, O at 2.35, O at 2.40, O at 2.42, O at 2.71, O at 3.12 Å"}, {"atom": "La7", "spin": 0.11, "from_the_added_atom_angstrom": 3.7, "bonds": "O at 2.32, O at 2.34, O at 2.35, O at 2.42, O at 2.63, O at 2.94 Å"}], "unpaired_electrons_tried_in_either_method": [1], "starts": {"HSE06": 1, "r²SCAN": 12}, "largest_force_ev_per_angstrom": 0.031, "relaxed_positions_of_atoms_that_moved_over_0.15_angstrom": {"La6": [0.98, 8.3, 7.56], "La12": [0.56, 1.25, 6.35], "La13": [2.71, 2.06, 9.9], "La15": [5.82, 11.69, 10.69], "La21": [10.75, 6.15, 0.5], "La23": [4.25, 5.53, 8.18], "La24": [11.04, 4.53, 4.34], "La27": [1.55, 5.58, 10.46], "La28": [0.95, 11.44, 9.86], "La36": [11.36, 4.5, 8.78], "La39": [7.19, 12.02, 6.78], "O46": [6.07, 6.64, 7.4], "O47": [10.53, 4.93, 6.64], "O52": [8.28, 3.91, 8.44], "O55": [4.0, 4.91, 5.78], "O56": [12.79, 6.16, 4.54], "O61": [1.72, 3.18, 5.88], "O67": [3.72, 12.64, 5.76], "O71": [0.64, 5.26, 0.58], "O73": [3.49, 6.78, 10.06], "O76": [1.77, 0.47, 8.16], "O78": [1.13, 3.82, 9.14], "O79": [11.25, 2.27, 8.08], "O81": [6.73, 11.51, 4.55], "O82": [7.88, 13.04, 10.51], "O83": [10.49, 4.42, 11.12], "O90": [7.4, 9.37, 2.34], "O92": [10.44, 8.48, -0.14], "O93": [3.6, 4.53, 1.64], "O94": [2.33, 6.48, 7.07], "O98": [5.61, 12.59, 8.37], "O103": [12.15, 7.02, 9.47], "Sc105": [1.89, 5.09, 5.57]}}]}